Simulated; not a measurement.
{"formula": "CoPt6Zn", "space_group": "P4/mmm", "property": "electric field gradients and quadrupole couplings", "method": {"name": "r²SCAN", "program": "dft", "known_error": "These runs use the DFT code's usual PAW data, as the ground state did."}, "notes": ["The gradients are for atoms at rest. Vzz is the tensor's principal value of largest size. A coupling is the size of eQVzz/h, for the isotope's tabulated quadrupole moment Q (Stone, IAEA, INDC(NDS)-0833, 2021). A site's number counts its element's sites in the structure's order.", "Spin–orbit coupling is left out, which can move the gradients at and beside Pt. In our tests it moved some heavy elements' by next to nothing, and Bi's in Bi₂Se₃ by over half.", "The gradients are those of the magnetic state, whose order, uneven filling of the orbitals or slight distortion can give a site a gradient or an asymmetry that the structure's symmetry forbids. Where it makes a site's atoms differ, the largest is given. An NQR line leaves out the hyperfine field of that order, which would split it.", "The remaining notes are on the crystal's structure and ground state.", "r²SCAN can give a metal moments that are too large, or that the real one lacks, and can choose the wrong order."], "caution": "Some of these results are doubtful; see the notes after them.", "values": {"sites": {"Co": {"Vzz_1e21_V_per_m2": -3.14, "asymmetry": 0.0, "isotope": "59Co", "quadrupole_coupling_size_MHz": 31.8, "highest_NQR_line_MHz": 6.82}, "Pt1": {"Vzz_1e21_V_per_m2": -7.8, "asymmetry": 0.0, "Vzz_axis": "along c"}, "Pt2": {"Vzz_1e21_V_per_m2": -7.66, "asymmetry": 0.0, "Vzz_axis": "along c"}, "Pt3": {"Vzz_1e21_V_per_m2": -7.81, "asymmetry": 0.09, "Vzz_axis": "at right angles to c"}, "Zn": {"Vzz_1e21_V_per_m2": 0.34, "asymmetry": 0.0, "isotope": "67Zn", "quadrupole_coupling_size_MHz": 1.01, "highest_NQR_line_MHz": 0.303}}}, "structure": {"cell": {"a": 3.878, "c": 7.775}, "sites": [["Co", "1a", 0, 0, 0], ["Pt", "1c", 0.5, 0.5, 0], ["Pt", "1d", 0.5, 0.5, 0.5], ["Pt", "4i", 0, 0.5, 0.2468], ["Zn", "1b", 0, 0, 0.5]], "relaxed_in": "r²SCAN", "starting_structure": "a calculated one from the Alexandria database"}, "ground_state": {"method": "r²SCAN", "program": "dft", "energy_above_hull_meV_per_atom": 0, "magnetic_order": "ferromagnetic", "kind_of_order_is_decided_in_this_method": false}, "notes_on_the_results": {"notes": ["By Löwdin's projections in the DFT code, Pt1's d orbitals hold 8.99 electrons, and dxy + dx²−y² − (dxz + dyz)/2 − dz² is +0.07, with z along the axis of Vzz; Pt2's d orbitals hold 9.07 electrons, and dxy + dx²−y² − (dxz + dyz)/2 − dz² is +0.11, with z along the axis of Vzz; Pt3's d orbitals hold 9.02 electrons, and dxy + dx²−y² − (dxz + dyz)/2 − dz² is +0.09, with z along the axis of Vzz. These counts move charge from anions to cations, so they compare only between sites with like neighbours, and to about 0.03 electron. A positive imbalance makes Vzz more positive, but uneven p orbitals, which aren't counted, often outweigh it.", "The gradient at Pt1, Pt2 and Pt3 is what is left of large parts that cancel.", "At Co and Zn, a coarser mesh of k-points may change the gradient by up to a quarter, or by 0.04 × 10²¹ V/m² where it is small.", "We haven't compared a gradient at Pt1, Pt2 and Pt3 with measurement, so the known error doesn't cover it.", "The remaining notes are on the crystal's structure and ground state.", "The magnetic order is undecided, since the lowest states are too close to rank with confidence."]}, "run_times": {"this_property": ["r²SCAN single point with electric field gradients (8 atoms, 3,388 k-points, spin-polarised): 1.7 min on 16 vCPUs (Intel Xeon).", "r²SCAN single point with electric field gradients on a coarser k-mesh as a check (8 atoms, 1,536 k-points, spin-polarised): 77 s on 4 vCPUs (Intel Xeon).", "r²SCAN single point (8 atoms, 784 k-points, spin-polarised): 3.1 min on 4 vCPUs (Intel Xeon).", "Together these used 45 vCPU-minutes."]}}